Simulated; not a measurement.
{"formula": "AgGa7", "space_group": "Fm-3m", "property": "relaxed structure and formation energy", "method": {"name": "r²SCAN", "program": "dft", "known_error": "On alloys and other crystals with few anions or none in our tests, it missed measured formation enthalpies by 0.05 eV per atom and volumes by 1.5% on average. Its competing phases and elements may have used any of our builds. Put on one zero, their energies agreed within 0.13 meV per atom in nine of ten, but about one magnetic run in fifty ended in another state."}, "notes": ["A learned potential took the relaxation's first steps, and DFT finished it. No distortion of lower symmetry was looked for, except any that an order of spins or orbitals brings, so the crystal may be unstable against one.", "The hull is built from a list of measured and predicted phases of these elements, in the same method. Most of those were relaxed by a learned potential and then loosely by DFT, which in a few left the potential's cell as it was.", "In our tests the cohesive energies of 22 transition metals missed by 0.4 eV per atom on average, and a compound carries its elements' errors in proportion.", "The states at the Fermi level are averaged over about 0.1 eV.", "A label such as Ga1 counts that element's sites, in the structure's order.", "The formation energy is relative to fcc Ag and α-Ga.", "Our list of phases has no other structure of this formula, so none was compared."], "values": {"formation_energy_eV_per_atom": 0.125, "energy_above_hull_meV_per_atom": 127, "cohesive_energy_eV_per_atom": 2.72, "band_gap_eV": 0.0, "states_at_fermi_level_per_eV_per_atom": 0.28, "unenhanced_sommerfeld_coefficient_mJ_per_K2_per_mol_of_atoms": 0.66, "density_g_per_cm3": 7.04, "volume_Å3_per_atom": 17.58, "magnetic_order": "none", "dimensions_of_bonding": 3, "is_polar": false, "nearest_neighbours_Å": {"Ag–Ga": 2.92, "Ga–Ga": 2.92}, "neighbours": {"Ag": "12 Ga at 2.92 Å [cuboctahedron]", "Ga1": "12 Ga at 2.92 Å [cuboctahedron]", "Ga2": "2 Ag at 2.92 Å and 10 Ga at 2.92 Å [cuboctahedron]"}, "lowest_mixture_of_other_formulas": [{"formula": "Ga", "share_of_atoms": 0.833}, {"formula": "Ag3Ga", "space_group": "R3", "share_of_atoms": 0.167, "formation_energy_eV_per_atom": -0.014, "structure_is_by_analogy": true}], "energy_above_that_mixture_meV_per_atom": 127}, "structure": {"cell": {"a": 8.255}, "sites": [["Ag", "4a", 0, 0, 0], ["Ga", "4b", 0.5, 0.5, 0.5], ["Ga", "24d", 0, 0.25, 0.25]], "relaxed_in": "r²SCAN", "before_relaxation": {"source": "a calculated one from the Alexandria database", "space_group": "Fm-3m", "cell": {"a": 8.39}, "sites": [["Ag", "4a", 0, 0, 0], ["Ga", "4b", 0.5, 0.5, 0.5], ["Ga", "24d", 0, 0.25, 0.25]]}}, "notes_on_the_results": {"notes": ["The relaxed crystal is itself among the listed phases, one from Alexandria.", "No moments survive from a start with parallel spins."]}, "run_times": {"relaxation_and_ground_state": ["The learned potential PET-MAD, first guess at the structure, which DFT may not use (8 atoms): 9 s on 4 vCPUs (Intel Xeon).", "r²SCAN single point, 3 runs (8 atoms): from 5 s (6×6×6 k-mesh, light settings) to 8 s (4×4×4 k-mesh, spin-polarised) on 4 vCPUs (AMD EPYC), summing to 19 s.", "r²SCAN relaxation (8 atoms, 7×7×7 k-mesh, 4 steps): 10 s on 4 vCPUs (AMD EPYC).", "r²SCAN relaxation (8 atoms, 9×9×9 k-mesh, 5 steps): 7 s on 16 vCPUs (AMD EPYC).", "r²SCAN single point with band energies (8 atoms, 7×7×7 k-mesh, bands at 68 k-points): 11 s on 4 vCPUs (AMD EPYC).", "Together these used 5.1 vCPU-minutes."]}}